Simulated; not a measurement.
{"formula": "TiCoIr2", "space_group": "P4/mmm", "property": "magnetic moments under pressure", "method": {"name": "r²SCAN, from cells of slightly less and more volume with the shape and atoms relaxed, at 0 K", "program": "dft", "known_error": "In our tests of r²SCAN on three strongly magnetic metals, the net moment's fall with pressure was within 12% of the measured one in two of them, but three times too small in YFe₂, and in 29 crystals whose d ln m/d ln V was 1 or more, another meta-GGA found no magnetic order in half, and typically differed by a factor of two in the rest."}, "notes": ["The values leave out spin–orbit coupling.", "The remaining notes are on the crystal's structure and ground state.", "r²SCAN puts the magnetic metals Cr, Fe and Co too low in energy beside many of their compounds, so one that has been made can seem unstable, most of all where that element is among its competing phases.", "r²SCAN can give a metal moments that are too large, or that the real one lacks, and can choose the wrong order."], "values": {"log_moment_slope_with_log_volume": 2.34, "hydrostatic_bulk_modulus_GPa": 254}, "structure": {"cell": {"a": 3.857, "c": 3.638}, "sites": [["Ti", "1a", 0, 0, 0], ["Co", "1c", 0.5, 0.5, 0], ["Ir", "2e", 0, 0.5, 0.5]], "relaxed_in": "r²SCAN", "starting_structure": "a calculated one from the Alexandria database"}, "ground_state": {"method": "r²SCAN", "program": "dft", "energy_above_hull_meV_per_atom": 38, "magnetic_order": "antiferromagnetic"}, "notes_on_the_results": {"notes": ["With 2% less and more volume (steps of 0.02 in ln V), and the shape and atoms relaxed, in the same magnetic order, the pressure changes by +5.33 and −4.85 GPa, which is a bulk modulus of 254 GPa. Each 1% of volume changes a by 0.36% and c by 0.27%.", "The integral of the spin density's size, which is 0.48 μB per atom, changes by −4.87% when squeezed and by +4.49% when stretched, so d ln m/d ln V is 2.34."]}, "run_times": {"this_property": ["r²SCAN relaxation in a fixed cell, 7 runs (8 atoms, 784 k-points, spin-polarised, 1 step): 7 to 25 s each on 16 vCPUs, summing to 97 s."]}}